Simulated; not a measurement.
{"series": "CCHCHC(CH)CHC* + O* → CCHCHC(C)CHC* + OH*, on the clean faces of conductors", "what_changes": "the face", "about": "These values are gathered from the members' own records, and the series may have further members that aren't given here. A pair of members is compared in the methods that have both. The methods disagree on it if two put it in opposite orders, each by more than any stated margin, and it's otherwise too close to tell if one is within that margin. Signs are counted likewise. A percentage is null where the mean size is within the margin. Agreement between methods doesn't show that they're right.", "quantities": [{"quantity": "the reaction's energy, in eV", "methods_and_checks": ["Plane-wave PAW DFT. rev-vdW-DF2 made the structures and vibrations, from starts that learned potentials proposed, and r²SCAN+rVV10, optB88-vdW and RPBE are single points on those structures. optB88-vdW is close kin to rev-vdW-DF2, so their agreement shows little, and RPBE has no dispersion, so it binds large fragments too weakly. A star marks what is adsorbed. Each fragment is alone in its cell on a clean face, where a film that grows is crowded and rough. Energies are electronic, with no zero-point energy unless they say so. Against 9 binding energies of H, O and small molecules on Ru, Rh and Ir, derived from measurements, the mean absolute error was 0.33 eV (29% of the mean size) in rev-vdW-DF2, 0.49 (43%) in r²SCAN+rVV10, 0.33 (29%) in optB88-vdW and 0.29 (25%) in RPBE. In rev-vdW-DF2, all of them were too strong. RPBE's error is mostly that of NH₃ and two alkanes, which it binds too weakly or not at all. In rev-vdW-DF2, 7 differences between them of over 0.2 eV (0.61 on average) were 25% off, and 100% had the right sign. So rev-vdW-DF2 missed our pass mark (0.2 eV and 25%, with differences under 50% off and 85% right in sign). Trends between faces are barely tested. No measured case had a halogen, a precursor or a large ligand, or was on Mo or a compound."], "members": [{"member": "Rh(111)", "rev-vdW-DF2": 0.14, "r²SCAN+rVV10": 0.12, "optB88-vdW": 0.1, "RPBE": 0.01}, {"member": "Ru(0001)", "rev-vdW-DF2": 0.5, "r²SCAN+rVV10": 0.54, "optB88-vdW": 0.52, "RPBE": 0.48}], "agreement": {"margin": 0.05, "all methods but RPBE": {"on_each_member's_sign": {"agree": 2, "disagree": 0}, "on_each_pair's_order": {"agree": 1, "disagree": 0}}, "all methods": {"on_each_member's_sign": {"agree": 1, "disagree": 0, "too_close_to_tell": 1}, "on_each_pair's_order": {"agree": 1, "disagree": 0}}, "r²SCAN+rVV10 against rev-vdW-DF2": {"on_each_member's_sign": {"agree": 2, "disagree": 0}, "on_each_pair's_order": {"agree": 1, "disagree": 0}, "mean_difference": 0.01, "mean_absolute_difference_as_percent_of_the_mean_size": 9.4, "mean_absolute_difference_in_changes_between_members_as_percent_of_their_mean_size": 16.7}, "optB88-vdW against rev-vdW-DF2": {"on_each_member's_sign": {"agree": 2, "disagree": 0}, "on_each_pair's_order": {"agree": 1, "disagree": 0}, "mean_difference": -0.01, "mean_absolute_difference_as_percent_of_the_mean_size": 9.4, "mean_absolute_difference_in_changes_between_members_as_percent_of_their_mean_size": 16.7}, "RPBE against rev-vdW-DF2": {"on_each_member's_sign": {"agree": 1, "disagree": 0, "too_close_to_tell": 1}, "on_each_pair's_order": {"agree": 1, "disagree": 0}, "mean_difference": -0.075, "mean_absolute_difference_as_percent_of_the_mean_size": 23.4, "mean_absolute_difference_in_changes_between_members_as_percent_of_their_mean_size": 30.6}}}, {"quantity": "the barrier, as the rise from the reactants to the highest of them, the top and the products, in eV", "methods_and_checks": ["Plane-wave PAW DFT. rev-vdW-DF2 made the structures and vibrations, from starts that learned potentials proposed, and r²SCAN+rVV10, optB88-vdW and RPBE are single points on those structures. optB88-vdW is close kin to rev-vdW-DF2, so their agreement shows little, and RPBE has no dispersion, so it binds large fragments too weakly. A star marks what is adsorbed. Each fragment is alone in its cell on a clean face, where a film that grows is crowded and rough. Energies are electronic, with no zero-point energy unless they say so. Against 15 barriers of small molecules on Ru, Rh, Ir and NiAl, derived from measurements (three are those of functionals that match molecular beams, one of them RPBE), the mean absolute error was 0.41 eV (46% of the mean size) in rev-vdW-DF2, 0.50 (55%) in r²SCAN+rVV10, 0.35 (39%) in optB88-vdW and 0.16 (18%) in RPBE. On average rev-vdW-DF2 put the 7 from the gas 0.56 eV (77%) too low, the 5 splittings on the surface 0.29 eV (31%) too low and the 3 recombinations 0.28 eV (22%) too high. In rev-vdW-DF2, 29 differences between them of over 0.2 eV (0.87 on average) were 58% off, and 86% had the right sign. So rev-vdW-DF2 missed our pass mark (0.2 eV and 25%, with differences under 50% off and 85% right in sign). RPBE met it. Trends between faces are barely tested. No measured case had a halogen, a precursor or a large ligand, or was on Mo or a silicide."], "members": [{"member": "Rh(111)", "rev-vdW-DF2": 1.45, "r²SCAN+rVV10": 1.57, "optB88-vdW": 1.43, "RPBE": 1.28}, {"member": "Ru(0001)", "rev-vdW-DF2": 1.55, "r²SCAN+rVV10": 1.65, "optB88-vdW": 1.6, "RPBE": 1.58}], "agreement": {"margin": 0.05, "all methods but RPBE": {"on_each_member's_sign": {"agree": 2, "disagree": 0}, "on_each_pair's_order": {"agree": 1, "disagree": 0}}, "all methods": {"on_each_member's_sign": {"agree": 2, "disagree": 0}, "on_each_pair's_order": {"agree": 1, "disagree": 0}}, "r²SCAN+rVV10 against rev-vdW-DF2": {"on_each_member's_sign": {"agree": 2, "disagree": 0}, "on_each_pair's_order": {"agree": 1, "disagree": 0}, "mean_difference": 0.11, "mean_absolute_difference_as_percent_of_the_mean_size": 7.3, "mean_absolute_difference_in_changes_between_members_as_percent_of_their_mean_size": 20.0}, "optB88-vdW against rev-vdW-DF2": {"on_each_member's_sign": {"agree": 2, "disagree": 0}, "on_each_pair's_order": {"agree": 1, "disagree": 0}, "mean_difference": 0.015, "mean_absolute_difference_as_percent_of_the_mean_size": 2.3, "mean_absolute_difference_in_changes_between_members_as_percent_of_their_mean_size": 70.0}, "RPBE against rev-vdW-DF2": {"on_each_member's_sign": {"agree": 2, "disagree": 0}, "on_each_pair's_order": {"agree": 1, "disagree": 0}, "mean_difference": -0.07, "mean_absolute_difference_as_percent_of_the_mean_size": 6.7, "mean_absolute_difference_in_changes_between_members_as_percent_of_their_mean_size": 200.0}}}]}